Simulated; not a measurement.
{"formula": "Tl2GaBr3", "space_group": "Immm", "property": "band gap", "method": {"name": "HSE06, without phonons or spin–orbit coupling, but for the values that name the coupling", "program": "dft", "known_error": "In our tests on ten halides of Tl or Pb, HSE06 without spin–orbit coupling missed the measured gap by 0.3 eV on average, either way."}, "notes": ["The change that spin–orbit coupling makes to the gap is from HSE06 made self-consistent with it.", "In our tests on five halides of Tl or Pb, HSE06's gap with the coupling was 0.4 to 1.0 eV narrower than the measured one.", "Coordinates of k are in the reciprocal axes of the conventional cell."], "values": {"band_gap_eV": 2.36, "gap_type": "direct", "valence_top_at": "zone-boundary point k = (0.5, 0.5, 0)", "conduction_bottom_at": "zone-boundary point k = (0.5, 0.5, 0)", "least_direct_gap_eV": 2.36, "band_gap_with_spin_orbit_eV": 2.19, "least_direct_gap_with_spin_orbit_eV": 2.19}, "structure": {"cell": {"a": 4.53, "b": 6.488, "c": 13.834}, "sites": [["Tl", "4i", 0, 0, 0.3302], ["Ga", "2a", 0, 0, 0], ["Br", "2d", 0.5, 0, 0.5], ["Br", "4j", 0.5, 0, 0.1533]], "relaxed_in": "r²SCAN+rVV10", "starting_structure": "a calculated one from the Alexandria database"}, "ground_state": {"method": "r²SCAN+rVV10", "program": "dft", "energy_above_hull_meV_per_atom": 106, "band_gap_eV": 1.93, "band_gap_with_spin_orbit_eV": 1.78, "magnetic_order": "none"}, "run_times": {"this_property": ["HSE06 single point with band energies (6 atoms, 48 k-points, bands at 3 k-points): 13 s on 16 vCPUs (Intel Xeon).", "HSE06 single point (6 atoms, 32 k-points): 4 s on 16 vCPUs (AMD EPYC).", "HSE06+SOC single point (6 atoms, 32 k-points): 44 s on 16 vCPUs (Intel Xeon).", "Together these used 16 vCPU-minutes."]}}